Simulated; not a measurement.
{"step": "Ir(acac)2* + O* → Ir(CH3C(O)CC(CH3)O)(acac)* + OH*", "abbreviations": {"acac": "acetylacetonate, C5H7O2"}, "face": "Ir(211)", "about": "Part of a network of reactions for the thermal atomic layer deposition of Ir on itself. The slab was cut from the crystal at rev-vdW-DF2's lattice (a = 3.859 Å), and is 8.5 Å thick, with its lowest 50% of atoms held. It has (111) terraces three atoms wide, between (100) steps. In rev-vdW-DF2's tests of this slab with Cl, CO and an adatom, a finer k-mesh than the energies' moved an energy of adsorption by up to 0.008 eV (0.4%), a wider cell (where the site was the same) by 0.009 eV (0.5%), and more held layers by 0.02 eV (1.2%), where the percentages are of those energies' mean size.", "method": "Plane-wave PAW DFT in our DFT code. rev-vdW-DF2 made the structures and vibrations, from starts that learned potentials proposed, and r²SCAN+rVV10, optB88-vdW and RPBE are single points on those structures. optB88-vdW is close kin to rev-vdW-DF2, so their agreement shows little, and RPBE has no dispersion, so it binds large fragments too weakly. A star marks what is adsorbed. Each fragment is alone in its cell on a clean face, where a film that grows is crowded and rough. Energies are electronic, with no zero-point energy unless they say so. The slab is Ir120, with its lowest 60 atoms held, in a cell of 1.82 nm² by 27.5 Å, with a dipole correction. Its k-mesh is 2×2 shifted for structures and 2×2 shifted for energies, which are extrapolated from a Gaussian smearing of 0.2 eV. Each energy had a search for lower electronic states. rev-vdW-DF2's also tested for a magnet, and the other methods have spin only where it found one. Wavenumbers are with the slab held still, so by the reduced mass the stretch of a bond to one of its atoms is too low, by up to about half where that atom is much the lighter. Reactants and products are each at their lowest found, and apart, from runs that aren't among those timed here. Atoms count as bonded within 1.22 times the sum of their covalent radii plus 0.1 Å, and hollows of different stacking aren't told apart.", "search": "The learned potential PET-MAD began 18 scans and 40 guesses with the bonds half made, and refined the lowest, which it also tried at 24 other places. Another learned potential climbed from 32 copies of the lowest tops. A second search began from a low pose of Ir(acac)2* that DFT had relaxed. DFT tried 1 of the lowest paths, and a lower one may exist. Moves between sites and conformers are taken to be faster than the step. One calculator jumped between all these structures, which is the likely cause of any warning on its trajectory's energy.", "known_errors": ["Against 15 barriers of small molecules on Ru, Rh, Ir and NiAl, derived from measurements (three are those of functionals that match molecular beams, one of them RPBE), the mean absolute error was 0.41 eV (46% of the mean size) in rev-vdW-DF2, 0.50 (55%) in r²SCAN+rVV10, 0.35 (39%) in optB88-vdW and 0.16 (18%) in RPBE. On average rev-vdW-DF2 put the 7 from the gas 0.56 eV (77%) too low, the 5 splittings on the surface 0.29 eV (31%) too low and the 3 recombinations 0.28 eV (22%) too high. In rev-vdW-DF2, 29 differences between them of over 0.2 eV (0.87 on average) were 58% off, and 86% had the right sign. So rev-vdW-DF2 missed our pass mark (0.2 eV and 25%, with differences under 50% off and 85% right in sign). RPBE met it. Trends between faces are barely tested. No measured case had a halogen, a precursor or a large ligand, or was on Mo or a silicide.", "In all 26 whole reactions that were checked against tabulated enthalpies (of metal halides, carbonyls and RuO₄), all four methods put the way from the gaseous precursor to the film too far uphill, by a mean 1.6 to 1.9 eV a molecule (47% to 57% of the mean size). Their spread doesn't show this error, and how it's shared among the steps is unknown.", "A random 162 steps were searched again on PET-MAD alone, about three times as hard and from another seed. In rev-vdW-DF2 its top was over 0.1 eV lower (about 14% of a typical barrier) in 24, and that much higher in 11. Only 10 of the lower ones were converged saddles that lead to the products, and those were at most 0.5 eV lower.", "As a test of the program alone, VASP made r²SCAN+rVV10 single points on the same structures for 1099 steps of smaller fragments without spin. Its barriers differed from our DFT code's by a mean 0.004 eV (0.6% of their mean size), and by at most 0.03."], "outcome": "The top is a saddle that was converged on DFT's forces, with a negative curvature along its mode. DFT relaxations from its two sides gave the structures before and after it. Those could stop at 0.05 eV/Å, so either may be a shelf and no true minimum.", "top_above_the_reactants_eV": {"rev-vdW-DF2": 2.31, "r²SCAN+rVV10": 2.55, "optB88-vdW": 2.11, "RPBE": 2.13, "range": "0.44 eV, 19% of their mean size (0.44 eV without RPBE)"}, "reaction_energy_eV": {"rev-vdW-DF2": -0.28, "r²SCAN+rVV10": -0.31, "optB88-vdW": -0.29, "RPBE": -0.42, "range": "0.14 eV, 43% of their mean size (0.03 eV without RPBE)", "signs": "agree"}, "rates": {"about": "By transition-state theory, at kT/h over the highest in free energy of the top and the two sides, with no tunnelling, diffusion or count of equivalent paths. Where two fragments meet, a constant is per site, and is to be multiplied by both coverages. The adsorbate's atoms vibrate harmonically on a rigid slab, with imaginary modes and those under 50 cm⁻¹ raised to that, which understates the entropy of what is loosely bound.", "°C": [200, 300, 400], "forward": {"rev-vdW-DF2_zero_point_change_to_the_top_eV": -0.04, "rev-vdW-DF2_prefactor_over_the_top_at_300_°C_per_s": "7.7e+12", "log10_rate_constant_per_s": {"rev-vdW-DF2": [-11.3, -7.1, -4.1], "r²SCAN+rVV10": [-13.8, -9.1, -5.9], "optB88-vdW": [-9.1, -5.3, -2.6], "RPBE": [-9.4, -5.5, -2.8], "range": [4.7, 3.8, 3.3], "range_without_RPBE": [4.7, 3.8, 3.3]}}, "backward": {"rev-vdW-DF2_zero_point_change_to_the_top_eV": -0.04, "rev-vdW-DF2_prefactor_over_the_top_at_300_°C_per_s": "6.0e+11", "log10_rate_constant_per_s": {"rev-vdW-DF2": [-15.4, -10.7, -7.4], "r²SCAN+rVV10": [-18.2, -13.0, -9.4], "optB88-vdW": [-13.4, -9.0, -6.0], "RPBE": [-14.9, -10.3, -7.1], "range": [4.8, 4.0, 3.4], "range_without_RPBE": [4.8, 4.0, 3.4]}}}, "in_rev-vdW-DF2": {"apart": {"Ir(acac)2*": "Ir to 5 Ir; C to 1 Ir (×4); O to 1 Ir (×2)", "O*": "O to 2 Ir", "Ir(CH3C(O)CC(CH3)O)(acac)*": "Ir to 5 Ir; C to 1 Ir (×2); O to 1 Ir (×2); C to 2 Ir", "OH*": "O to 2 Ir"}, "along_the_path": {"before": {"eV_against_the_top_on_the_structures_mesh": -1.46, "parting_C22–H23_Å": 1.09, "forming_H23–O30_Å": 2.73, "bonded": "Ir to 1 Ir; C to 1 Ir (×2); O to 2 Ir"}, "top": {"eV_against_the_top_on_the_structures_mesh": 0.0, "parting_C22–H23_Å": 1.54, "forming_H23–O30_Å": 1.09, "bonded": "Ir to 1 Ir; C to 1 Ir (×2); O to 1 Ir"}, "after": {"eV_against_the_top_on_the_structures_mesh": -0.05, "parting_C22–H23_Å": 2.01, "forming_H23–O30_Å": 0.99, "bonded": "Ir to 1 Ir; C to 1 Ir (×2); O to 1 Ir"}}, "at_the_top": {"bonds_to_the_slab_Å": {"Ir1–Ir(s)": [2.5], "C8–Ir(s)": [2.22], "C22–Ir(s)": [2.03], "O30–Ir(s)": [1.89]}, "own_bonds_Å": {"C2–C6": 1.49, "Ir1–O7": 2.0, "C6–O7": 1.28, "C6–C8": 1.45, "C8–C10": 1.45, "C10–C11": 1.5, "Ir1–O15": 2.0, "C10–O15": 1.29, "C16–C20": 1.49, "Ir1–O21": 2.0, "C20–O21": 1.28, "C20–C22": 1.45, "C22–C24": 1.44, "C24–C25": 1.5, "Ir1–O29": 1.99, "C24–O29": 1.29}, "bader_charge_e": -0.4, "bader_charges_e": {"Ir1": 1.06, "C2": 0.01, "C6": 0.77, "O7": -1.05, "C8": -0.14, "C10": 0.74, "C11": 0.02, "O15": -1.05, "C16": 0.01, "C20": 0.75, "O21": -1.04, "C22": -0.3, "C24": 0.71, "C25": 0.02, "O29": -1.04, "O30": -0.89}, "work_function_eV": {"clean": 5.53, "with_it": 4.69}, "d_band_centre_of_the_bonded_atoms_when_clean_eV": -1.9, "largest_move_of_a_slab_atom_Å": 0.1, "wavenumbers_cm-1": "507i 29 44 58 86 93 100 102 110 123 129 144 149 153 156 183 190 203 244 246 253 278 287 292 310 341 380 400 423 431 459 483 502 542 573 619 622 656 686 692 844 849 910 914 922 972 976 981 992 993 1004 1004 1010 1027 1048 1161 1206 1225 1329 1336 1339 1344 1347 1348 1365 1375 1391 1407 1408 1412 1417 1420 1428 1428 1439 1471 1515 2924 2925 2930 2934 2937 2992 2992 3001 3005 3033 3038 3040 3055", "structure_Å": "Ir1 0.00 0.00 2.55; C2 3.07 -2.96 2.46; H3 3.87 -2.28 2.15; H4 3.23 -3.24 3.52; H5 3.11 -3.88 1.86; C6 1.73 -2.30 2.35; O7 1.71 -1.03 2.51; C8 0.56 -3.12 2.17; H9 0.77 -4.20 2.26; C10 -0.79 -2.77 2.55; C11 -1.80 -3.86 2.80; H12 -1.51 -4.81 2.34; H13 -2.79 -3.55 2.42; H14 -1.88 -4.00 3.89; O15 -1.18 -1.58 2.85; C16 1.73 3.88 2.47; H17 1.46 4.72 1.80; H18 2.75 3.53 2.25; H19 1.70 4.27 3.50; C20 0.75 2.76 2.36; O21 1.21 1.59 2.59; C22 -0.64 3.04 2.09; H23 -0.91 4.56 2.17; C24 -1.75 2.27 2.60; C25 -3.09 2.90 2.87; H26 -3.18 3.89 2.41; H27 -3.20 3.00 3.96; H28 -3.90 2.24 2.51; O29 -1.66 1.03 2.95; O30 -1.14 5.59 1.91; Ir(s) -0.42 0.07 0.09; Ir(s) 0.12 -2.62 0.05; Ir(s) -0.97 2.79 0.10; Ir(s) -1.54 5.52 0.07"}}, "notes": ["Whatever has over nine atoms other than H is in a wider cell than the rest. Each energy is taken against its own cell's clean slab."], "run_times": ["a search for a fragment's poses with the learned potential PET-MAD (149 atoms): 2,235 s on 16 vCPUs (Intel Xeon).", "a search for a step's saddles with the learned potential PET-MAD, 2 runs (150 atoms): 1,063 to 1,395 s each on 16 vCPUs (AMD EPYC).", "rev-vdW-DF2 search for a saddle and its ends in our DFT code, with the learned potential PET-MAD choosing the steps, 2 runs (150 atoms): 1,985 to 3,783 s each on 16 vCPUs (AMD EPYC, Intel Xeon).", "rev-vdW-DF2 relaxation of a slab in our DFT code (120 atoms): 117 s on 16 vCPUs (AMD EPYC).", "rev-vdW-DF2 single point on a slab in our DFT code, with a search for lower electronic states, 3 runs (120 to 150 atoms): 104 to 947 s each on 16 vCPUs (AMD EPYC, Intel Xeon).", "r²SCAN+rVV10 single point on a slab in our DFT code, with a search for lower electronic states, 2 runs (120 to 150 atoms): 311 to 356 s each on 16 vCPUs (AMD EPYC).", "optB88-vdW single point on a slab in our DFT code, with a search for lower electronic states, 2 runs (120 to 150 atoms): 120 to 172 s each on 16 vCPUs (AMD EPYC, Intel Xeon).", "RPBE single point on a slab in our DFT code, with a search for lower electronic states, 2 runs (120 to 150 atoms): 76 to 116 s each on 16 vCPUs (AMD EPYC, Intel Xeon).", "searches for saddles and their ends with a learned potential, and not DFT (150 atoms): 23 s on one shared H100.", "rev-vdW-DF2 force constants of an adsorbate by finite differences in our DFT code, 5 runs (150 atoms): 1,656 to 2,875 s each on 16 vCPUs (AMD EPYC, Intel Xeon)."]}